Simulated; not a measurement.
{"material": "amorphous Al₅₆Zr₃₉Ta₅ oxide", "nominal_atomic_percent": {"Al": 20.4, "O": 63.57, "Ta": 1.82, "Zr": 14.21}, "how_its_cells_were_made": "The learned potential PET-MAD-S 1.6 cooled 6 melts of about 99 atoms (starting temperature 3200 to 4200 K) at 69 to 91 K/ps, with its pressure corrected to DFT's, to 45% of their starting temperature, and then to 300 K in a few ps. VASP, in r²SCAN+rVV10 without spin, then relaxed each glass's atoms and volume at 0 K. Springs kept the hot anions from pairing. So fast a quench leaves more disorder than a real glass has, and the composition may really crystallise or unmix.", "cell": "Number 4 of 6. One cell's values scatter about the glass's.", "atoms_in_the_cell": {"Al": 21, "O": 64, "Ta": 1, "Zr": 15}, "structure": {"method": "A learned potential's quench, last relaxed in r²SCAN+rVV10 by our DFT code.", "cubic_cell_side_angstrom": 10.582, "positions_angstrom": {"Al": [[1.78, 0.35, 1.06], [0.17, 5.62, 6.73], [3.11, 5.07, 6.91], [10.01, 8.88, 0.26], [1.29, 9.61, 6.8], [2.91, 5.37, 10.13], [4.3, 0.26, 3.02], [4.24, 2.62, 5.3], [6.38, 6.76, 2.94], [9.23, 7.21, 2.53], [3.59, 5.29, 3.86], [6.66, 10.01, 5.5], [0.04, 3.34, 4.69], [1.12, 7.19, 4.75], [7.2, 1.89, 7.97], [3.24, 0.98, 7.72], [5.14, 4.52, 1.28], [1.74, 2.79, 9.4], [6.35, 2.18, 1.66], [9.05, 9.93, 7.98], [0.83, 7.5, 9.01]], "O": [[4.25, 2.24, 7.0], [1.34, 1.16, 2.58], [2.54, 0.17, 6.26], [9.79, 8.81, 9.09], [10.42, 3.27, 9.16], [1.6, 1.79, 7.9], [0.39, 1.69, 5.16], [4.64, 4.97, 10.13], [1.09, 8.96, 5.16], [8.08, 9.24, 6.66], [7.68, 0.39, 4.23], [5.06, 6.3, 3.96], [3.52, 0.45, 1.26], [8.76, 8.68, 3.57], [6.58, 3.65, 8.18], [1.18, 4.16, 3.66], [0.06, 3.94, 6.34], [5.92, 2.84, 4.77], [8.04, 1.74, 1.74], [5.09, 10.21, 4.57], [0.33, 7.18, 0.12], [6.24, 8.43, 2.35], [3.05, 9.44, 3.23], [0.38, 7.28, 3.01], [6.39, 8.23, 5.12], [9.42, 10.48, 0.87], [10.32, 3.11, 1.7], [4.47, 8.57, 10.49], [3.4, 1.71, 9.47], [1.17, 9.34, 0.84], [2.49, 6.7, 9.08], [3.44, 1.59, 4.03], [6.02, 1.38, 9.17], [10.41, 10.56, 7.06], [5.96, 7.64, 8.68], [8.38, 3.7, 0.16], [10.46, 6.12, 8.35], [4.61, 5.82, 7.42], [1.03, 1.52, 0.01], [8.57, 8.13, 1.11], [7.82, 6.18, 9.64], [9.44, 5.68, 1.51], [8.39, 2.62, 6.67], [3.76, 8.2, 6.37], [1.8, 6.11, 6.28], [6.78, 9.8, 0.15], [3.52, 4.26, 5.33], [1.73, 8.76, 8.19], [7.75, 6.05, 6.53], [4.09, 10.11, 8.42], [1.96, 3.99, 0.2], [2.9, 6.32, 1.08], [7.98, 6.23, 3.48], [5.2, 2.82, 0.53], [6.72, 0.91, 6.5], [8.73, 1.05, 8.69], [5.82, 0.62, 2.18], [10.14, 6.69, 5.48], [6.5, 3.8, 2.38], [2.77, 4.14, 8.45], [2.67, 6.86, 3.87], [6.06, 6.09, 1.35], [8.91, 3.26, 4.14], [3.72, 4.23, 2.44]], "Ta": [[7.55, 2.1, 5.04]], "Zr": [[6.45, 7.79, 0.12], [1.98, 7.73, 1.87], [6.55, 5.76, 7.99], [4.87, 0.05, 10.28], [1.71, 0.32, 4.41], [8.5, 4.09, 2.24], [9.53, 5.31, 10.08], [8.29, 7.61, 5.37], [4.36, 8.25, 4.58], [7.73, 9.99, 2.15], [4.78, 3.15, 9.06], [9.52, 1.88, 0.21], [3.92, 8.02, 8.38], [1.78, 3.18, 2.08], [10.33, 2.06, 7.35]]}}, "density": {"method": "The volume that VASP's r²SCAN+rVV10 gave after the learned potential's quench.", "known_error": "It was 4% from the measured density (root mean square) in 45 oxide glasses and dense films.", "g_per_cm3": 4.4}, "thermal_conductivity": {"method": "Calculated by the harmonic theory of Allen and Feldman, in r²SCAN+rVV10 without spin, by our plane-wave PAW DFT code. That relaxed the cell's atoms again at its volume, to 0.003 eV/Å, and found its force constants by perturbation theory, at 500 eV and Γ. They were interpolated to 4×4×4 wavevectors, with the long-ranged forces of the Born charges. A mode's diffusivity sums its couplings to the others by the heat flux, and we gave that sum's delta function a Gaussian's standard deviation of 1.3 meV, which is four spacings of the lower half of the modes. The modes have Bose–Einstein statistics, and the structure is frozen at every temperature. Anharmonicity, the long free paths of sound waves, any electrons' heat and a film's interfaces are left out.", "known_error": "It usually reads low, and it failed its check on films. For about 55 bulk oxide glasses at room temperature, it gave a median 0.8 of the measured value, and 0.65 to 1.1 for eight in ten. About a quarter of those were measured as diffusivities, which we multiplied by our own heat capacities. For 19 oxide and nitride films the median was 0.8 too, but that range was 0.5 to 1.6, and it predicted the changes between one laboratory's films no better than assuming none. In–Zn and In–Ga–Zn oxides read 0.45 to 0.75, and no oxide of Hf or Zr could be checked. Other temperatures are nearly unchecked, and the cold values can be much lower still, as Si₃N₄'s was at 100 K.", "at_300_k_w_per_m_k": 1.07, "along_x_y_and_z_at_300_k_w_per_m_k": [1.02, 1.09, 1.08], "by_temperature_w_per_m_k": {"100 K": 0.451, "150 K": 0.674, "200 K": 0.845, "250 K": 0.972, "300 K": 1.07, "400 K": 1.18, "500 K": 1.25, "600 K": 1.3}}, "dielectric_response": {"method": "Perturbation theory in r²SCAN+rVV10 by our DFT code, on a shifted 2×2×2 mesh, with the ions' part from the harmonic modes at Γ. One soft mode can dominate that part in a cell.", "known_error": "These weren't themselves checked against measurements. In 356 oxide cells both constants were a median 2% above those of a method in VASP, whose static constant erred by about 25% against measured oxides. That one was 1.6 to 1.8 times too high for five of nine films with much La or Zr, and only 0.4 to 0.6 of the four highest measured constants, those of Nb₂O₅, SrTa₂O₆, LaLuO₃ and a bismuth borate.", "electronic_dielectric_constant": 3.66, "static_dielectric_constant": 14.4, "mean_born_charges_e": {"Al": 2.92, "O": -2.15, "Ta": 4.88, "Zr": 4.75}}, "run_times": ["r²SCAN+rVV10 relaxation, perturbation theory with a field and Allen–Feldman sums in our DFT code (101 atoms): 402 s on 16 vCPUs (AMD EPYC)."]}